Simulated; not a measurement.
{"formula": "SrCu11", "space_group": "I4_1/amd", "property": "electric field gradients and quadrupole couplings", "method": {"name": "r²SCAN", "program": "dft", "known_error": "In our tests on 74 crystals, 83 quadrupole couplings of various elements lay typically 10% from the measured ones, and within 25% four times in five, though small ones can be far off."}, "notes": ["The gradients are for atoms at rest. Vzz is the tensor's principal value of largest size. A coupling is the size of eQVzz/h, for the isotope's tabulated quadrupole moment Q (Stone, IAEA, INDC(NDS)-0833, 2021). A site's number counts its element's sites in the structure's order."], "caution": "Some of these results are doubtful; see the notes after them.", "structure": {"origin_choice": 2, "cell": {"a": 10.04, "c": 6.505}, "sites": [["Sr", "4a", 0, 0.75, 0.125], ["Cu", "4b", 0, 0.25, 0.375], ["Cu", "8d", 0, 0, 0.5], ["Cu", "32i", 0.1249, 0.0433, 0.1879]], "relaxed_in": "r²SCAN", "starting_structure": "a calculated one from the Alexandria database"}, "values": {"sites": {"Sr": {"Vzz_1e21_V_per_m2": 1.41, "asymmetry": 0.0, "isotope": "87Sr", "quadrupole_coupling_size_MHz": 10.4, "highest_NQR_line_MHz": 1.73}, "Cu1": {"Vzz_1e21_V_per_m2": 3.34, "asymmetry": 0.0, "Vzz_axis": "along c", "isotope": "63Cu", "quadrupole_coupling_size_MHz": 17.7, "highest_NQR_line_MHz": 8.87}, "Cu2": {"Vzz_1e21_V_per_m2": 2.33, "asymmetry": 0.31, "Vzz_axis": "at 73° to its shortest bond (to Cu)", "isotope": "63Cu", "quadrupole_coupling_size_MHz": 12.4, "highest_NQR_line_MHz": 6.3}, "Cu3": {"Vzz_1e21_V_per_m2": -2.06, "asymmetry": 0.81, "Vzz_axis": "at 30° to its shortest bond (to Cu)", "isotope": "63Cu", "quadrupole_coupling_size_MHz": 11.0, "highest_NQR_line_MHz": 6.05}}}, "ground_state": {"method": "r²SCAN", "program": "dft", "energy_above_hull_meV_per_atom": 22, "magnetic_order": "none"}, "notes_on_the_results": {"notes": ["At Cu2, a coarser mesh of k-points changes the gradient by 5%.", "By Löwdin's projections, Cu1's d orbitals hold 9.79 electrons, and dxy + dx²−y² − (dxz + dyz)/2 − dz² is −0.01, with z along the axis of Vzz; Cu2's d orbitals hold 9.80 electrons, and dxy + dx²−y² − (dxz + dyz)/2 − dz² is 0.00, with z along the axis of Vzz; Cu3's d orbitals hold 9.79 electrons, and dxy + dx²−y² − (dxz + dyz)/2 − dz² is +0.01, with z along the axis of Vzz. These counts move charge from anions to cations, so they compare only between sites with like neighbours, and to about 0.03 electron. A positive imbalance makes Vzz more positive, but uneven p orbitals, which aren't counted, often outweigh it.", "At Sr, a coarser mesh of k-points may change the gradient by up to a quarter, or by 0.04 × 10²¹ V/m² where it is small.", "Where the asymmetry is near 1, Vzz's sign and axis say little."]}, "run_times": {"this_property": ["r²SCAN single point with electric field gradients, 2 runs (24 atoms): 32 s (320 k-points) and 64 s (640 k-points) on 16 vCPUs (Intel Xeon).", "r²SCAN single point (24 atoms, 320 k-points): 43 s on 16 vCPUs (Intel Xeon).", "Together these used 37 vCPU-minutes."]}}